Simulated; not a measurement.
{"formula": "Ni3SnSe4", "space_group": "C2", "property": "plasma frequency and Fermi velocity", "method": {"name": "r²SCAN", "program": "The DFT code and BoltzTraP2 26.3.1", "known_error": "In our tests on 28 metals, its plasma frequencies missed the measured ones by 13% in the median and were mostly too high, most of all in the magnets Fe and FeSn, at 1.7 and 2.6 times the measured."}, "notes": ["BoltzTraP2 interpolated the bands from 1357 irreducible k-points. The sums over the Fermi surface are at 300 K, without spin–orbit coupling. The plasma frequency is Drude's, unscreened. All electrons are taken to have one mean free path λ, which isn't calculated. Correlations that make electrons heavier are left out.", "These are the figures of the magnetic order that is given, and can change much with that order.", "The remaining notes are on the crystal's structure and ground state.", "Without a U, r²SCAN can turn an insulating sulfide or selenide with moments into a metal, as r²SCAN did GaV₄S₈ in our tests, though most such metals had no gap in HSE06 either."], "caution": "The crystal's structure or ground state is in some doubt; see the notes after the results.", "structure": {"cell": {"a": 12.279, "b": 5.617, "c": 5.522, "beta": 116.38}, "sites": [["Ni", "2a", 0, 0, 0], ["Ni", "4c", 0.2395, 0.0082, 0.7415], ["Sn", "2b", 0, 0.4994, 0.5], ["Se", "4c", 0.1356, 0.7685, 0.9144], ["Se", "4c", 0.1369, 0.2365, 0.3507]], "relaxed_in": "r²SCAN", "starting_structure": "a calculated one from the Open Quantum Materials Database"}, "values": {"plasma_frequency_eV": 0.72, "rms_fermi_velocity_1e5_m_per_s": 1.28, "resistivity_times_mean_free_path_1e-16_ohm_m2": 131, "lowest_plasma_frequency_eV": 0.66, "highest_plasma_frequency_eV": 0.79, "resistivity_times_mean_free_path_along_best_axis_1e-16_ohm_m2": 113, "resistivity_times_mean_free_path_along_worst_axis_1e-16_ohm_m2": 146}, "ground_state": {"method": "r²SCAN", "program": "dft", "energy_above_hull_meV_per_atom": 112, "magnetic_order": "antiferromagnetic"}, "notes_on_the_results": {"notes": ["The plasma frequency is 0.79 eV at 18° from the normal to the bc plane, 0.70 at 18° from c and 0.66 along b, with a root mean square of 0.72. On their own k-mesh, these sums have 0.25 states per eV and atom at the Fermi level.", "The resistivity times λ is 113 × 10⁻¹⁶ Ω m² at 24° from [101], 138 at 21° from [10−1] and 146 along b, with a harmonic mean of 131.", "The remaining notes are on the crystal's structure and ground state.", "The crystal's relaxation began in space group I-42m with 8 atoms in the primitive cell, and didn't keep that symmetry.", "DFT often gives a metal weak moments that the real one lacks, so this one's may not be real."]}, "run_times": {"this_property": ["r²SCAN single point with band energies, 10 runs (16 atoms, 300 k-points, spin-polarised): from 79 s (bands at 69 k-points) to 4.2 min (bands at 452 k-points) on 16 vCPUs (AMD EPYC), summing to 32 min.", "BoltzTraP2, band interpolation and Boltzmann transport, 4 runs (16 atoms, 16 bands): from 4 s (163 irreducible k-points) to 14 s (1,357 irreducible k-points) on 4 vCPUs (AMD EPYC), summing to 28 s.", "Together these used 8.6 vCPU-hours."]}}